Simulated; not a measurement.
{"formula": "Lu6Zn23", "space_group": "Fm-3m", "property": "relaxed structure and formation energy", "method": {"name": "r²SCAN", "program": "dft", "known_error": "On alloys and other crystals with few anions or none in our tests, it missed measured formation enthalpies by 0.05 eV per atom and volumes by 1.5% on average. Its competing phases and elements may have used any of our builds. Put on one zero, their energies agreed within 0.13 meV per atom in nine of ten, but about one magnetic run in fifty ended in another state."}, "notes": ["A learned potential took the relaxation's first steps, and DFT finished it. No distortion of lower symmetry was looked for, except any that an order of spins or orbitals brings, so the crystal may be unstable against one.", "The hull is built from a list of measured and predicted phases of these elements, in the same method. Most of those were relaxed by a learned potential and then loosely by DFT, which in a few left the potential's cell as it was.", "The states at the Fermi level are averaged over about 0.1 eV.", "A label such as Zn1 counts that element's sites, in the structure's order.", "The formation energy is relative to hcp Lu (ferromagnetic in r²SCAN, unlike the real metal; the moments lower that metal by about 25 meV per Lu atom) and hcp Zn.", "Our list of phases has no other structure of this formula, so none was compared."], "values": {"formation_energy_eV_per_atom": -0.324, "energy_above_hull_meV_per_atom": 9, "cohesive_energy_eV_per_atom": 2.39, "band_gap_eV": 0.0, "states_at_fermi_level_per_eV_per_atom": 0.28, "unenhanced_sommerfeld_coefficient_mJ_per_K2_per_mol_of_atoms": 0.66, "density_g_per_cm3": 8.93, "volume_Å3_per_atom": 16.38, "magnetic_order": "none", "dimensions_of_bonding": 3, "is_polar": false, "nearest_neighbours_Å": {"Zn–Zn": 2.53, "Lu–Zn": 3.02}, "neighbours": {"Lu": "12 Zn (4 at 3.02, 4 at 3.04 and 4 at 3.15 Å) and 4 Lu at 3.56 Å", "Zn1": "8 Zn at 2.63 Å [cube]", "Zn2": "8 Zn (4 at 2.53 and 4 at 2.70 Å) and 4 Lu at 3.15 Å [icosahedron]", "Zn3": "10 Zn (1 at 2.63, 6 at 2.70 and 3 at 3.03 Å) and 3 Lu at 3.04 Å", "Zn4": "9 Zn (3 at 2.53, 3 at 2.70 and 3 at 2.78 Å) and 3 Lu at 3.02 Å [icosahedron]"}, "lowest_mixture_of_other_formulas": [{"formula": "LuZn3", "space_group": "Pnma", "share_of_atoms": 0.702, "formation_energy_eV_per_atom": -0.372, "structure_is_from": "the Materials Project"}, {"formula": "Lu2Zn17", "space_group": "R-3m", "share_of_atoms": 0.298, "formation_energy_eV_per_atom": -0.239, "structure_is_from": "the Materials Project"}], "energy_above_that_mixture_meV_per_atom": 9}, "structure": {"cell": {"a": 12.386}, "sites": [["Lu", "24e", 0.2967, 0, 0], ["Zn", "4a", 0, 0, 0], ["Zn", "24d", 0, 0.25, 0.25], ["Zn", "32f", 0.1224, 0.1224, 0.1224], ["Zn", "32f", 0.3292, 0.3292, 0.3292]], "relaxed_in": "r²SCAN", "before_relaxation": {"source": "a calculated one from the Materials Project", "space_group": "Fm-3m", "cell": {"a": 12.391}, "sites": [["Lu", "24e", 0.2963, 0, 0], ["Zn", "4a", 0, 0, 0], ["Zn", "24d", 0, 0.25, 0.25], ["Zn", "32f", 0.1224, 0.1224, 0.1224], ["Zn", "32f", 0.3294, 0.3294, 0.3294]]}}, "notes_on_the_results": {"notes": ["The relaxed crystal is itself among the listed phases, one from the Materials Project, and the Materials Project or the COD lists a sample in its space group.", "No lower state came from starting with parallel or opposed spins."]}, "run_times": {"relaxation_and_ground_state": ["The learned potential PET-MAD, first guess at the structure, which DFT may not use (29 atoms): 12 s on 4 vCPUs (Intel Xeon).", "r²SCAN single point, 6 runs (29 atoms): from 12 s (4×4×4 k-mesh, light settings) to 50 s (4×4×4 k-mesh, spin-polarised, light settings) on 4 vCPUs, summing to 2.9 min.", "r²SCAN single point, 5 runs (spin-polarised, light settings): from 20 s to 46 s (both of those: 29 atoms, 4×4×4 k-mesh) on 16 vCPUs, summing to 2.6 min.", "r²SCAN relaxation (29 atoms, 5×5×5 k-mesh, 4 steps): 35 s on 4 vCPUs (AMD EPYC 9R14).", "r²SCAN single point with band energies (29 atoms, 5×5×5 k-mesh, bands at 32 k-points): 72 s on 4 vCPUs (Intel Xeon 6975P-C).", "Together these used 62 vCPU-minutes."]}}